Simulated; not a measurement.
{"formula": "CaMgTi2O6", "space_group": "R3", "property": "electronic permittivity and Born charges", "method": {"name": "HSE06 perturbation theory, with the ions held, on the structure from r²SCAN", "program": "dft", "known_error": "In our tests of HSE06 on 19 crystals without moments, the electronic permittivity was typically 2% from the measured one, and at worst 35% too low."}, "notes": ["The indices and the reflectance, at normal incidence, hold well below the gap and above the vibrations, and the polarisability is by Clausius and Mossotti's relation. A single permittivity is a mean over directions, and the single index and the reflectance follow from the mean electronic permittivity. The principal indices are listed lowest first, and the birefringence is their spread.", "Tensors have x along a and y in the plane of a and b, and a Born tensor is that of the atom at its site's listed position, with a row for each direction of the field. An element's sites are numbered in the structure's order.", "The structure's stability wasn't tested in HSE06.", "The remaining notes are on the crystal's structure and ground state.", "In a wide-gap oxide of Ti, V, Nb, Ta, Mo or W, the gap in r²SCAN is typically 0 to 15% below the measured edge of absorption, by our tests."], "structure": {"cell": {"a": 5.182, "c": 14.279}, "sites": [["Ca", "3a", 0, 0, 0], ["Mg", "3a", 0, 0, 0.2767], ["Ti", "3a", 0, 0, 0.487], ["Ti", "3a", 0, 0, 0.7812], ["O", "9b", 0.0156, 0.4181, 0.0527], ["O", "9b", 0.0248, 0.6805, 0.5417]], "relaxed_in": "r²SCAN", "starting_structure": "a calculated one, made by putting other elements into a structure from the Materials Project or the Crystallography Open Database and relaxing it with the learned potential PET-OMat"}, "values": {"electronic_permittivity": 4.13, "refractive_index": 2.03, "principal_refractive_indices": [1.878, 2.105, 2.105], "birefringence": 0.227, "reflectance_below_the_gap": 0.116, "electronic_polarisability_Å3_per_formula_unit": 13.5, "electronic_permittivity_tensor": [[4.43, 0, 0], [0, 4.43, 0], [0, 0, 3.53]], "born_charges_e": [{"site": "Ca", "mean": 2.61, "tensor": [[2.55, 0.03, 0], [-0.03, 2.55, 0], [0, 0, 2.72]]}, {"site": "Mg", "mean": 2.45, "tensor": [[2.31, -0.01, 0], [0.01, 2.31, 0], [0, 0, 2.73]]}, {"site": "Ti1", "mean": 4.67, "tensor": [[5.46, -0.11, 0], [0.11, 5.46, 0], [0, 0, 3.1]]}, {"site": "Ti2", "mean": 4.66, "tensor": [[5.48, 0.17, 0], [-0.17, 5.48, 0], [0, 0, 3.02]]}, {"site": "O1", "mean": -2.42, "tensor": [[-3.36, -0.71, 0.48], [-0.65, -2.0, -0.23], [0.43, -0.28, -1.91]]}, {"site": "O2", "mean": -2.37, "tensor": [[-2.74, 0.85, -0.03], [0.84, -2.43, 0.53], [0.02, 0.53, -1.95]]}]}, "ground_state": {"method": "r²SCAN", "program": "dft", "energy_above_hull_meV_per_atom": 33, "magnetic_order": "none"}, "run_times": {"this_property": ["HSE06 single point (10 atoms, 25 k-points): 8 s on 16 vCPUs (AMD EPYC).", "HSE06 DFPT permittivity and Born charges with their ground state (10 atoms, 25 k-points, further k-points of its own for the field's response): 16 s on 16 vCPUs (AMD EPYC).", "Together these used 6.4 vCPU-minutes."]}}